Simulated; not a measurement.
{"material": "amorphous Hf₈₅Si₁₀Ta₅ oxide", "family": "amorphous high-κ oxides", "design": {"base": "Hf", "second": "Ta", "second_percent": 5, "third": "Si", "third_percent": 10, "fourth": null, "fourth_percent": 0, "nitrogen": 0}, "nominal_atomic_percent": {"Hf": 28.1, "O": 66.94, "Si": 3.31, "Ta": 1.65}, "method": "One cell of this glass, which learned potentials quenched from the melt and DFT then relaxed. One cell's values scatter about the glass's. Springs kept the hot anions from pairing. So fast a quench leaves more disorder than a real glass has, and the composition may really crystallise or unmix. VASP then calculated the cells in r²SCAN+rVV10 at one k-point, without spin. A cell counts as relaxed if no force is over 0.15 eV/Å. A learned potential proposes how the ions follow a strain or a field, and directions in which it slides are pinned. That can leave one cell's modulus a fifth too high. The moduli are Voigt's averages, an upper bound. Neighbours are counted within 1.32 times the cation's usual distance to its three nearest anions, and their means are over the cations. The mean bond length averages each kind of bond's median. The formation energy is from the elements' crystals and molecules, whose runs had their own cutoff and k-meshes, with no correction. The electrons' responses are plain r²SCAN's. The spectrum is of independent electrons on a finer mesh, with the empty bands raised by HSE06's shift. Tauc's line is fitted where α is 30,000 to 200,000 per cm, and no gap is given where it ends well below the cells' lowest transitions. The index is at 633 nm, from ε∞ in a finite field, with that spectrum's dispersion.", "check_against_measurements": {"summary": "Against measurements on dense films and bulk glasses of oxides and oxynitrides, this method's mean error, and its root-mean-square error in a change, were: density 1% low and 5% (45 cases); Young's modulus 18% low and 21% (29 cases); index 1% high and 3% (34 cases); dielectric constant κ 3% low and 37% (76 cases); Tauc gap 13% low and 23% (31 cases, and 1 with no value). Over amorphous materials of all sorts, they were 1% high and 2% for 50 bond lengths, and 1% high and 13% for 53 coordination numbers. No formation energy or thermal conductivity was compared.", "properties": {"density": {"bar": "met", "least_change_taken_as_resolved": "12%"}, "Young's modulus": {"bar": "missed, with an error in a change of 21% (23% among films), against a bar of 11% and 64% for predicting no change", "least_change_taken_as_resolved": "26%"}, "refractive index": {"bar": "missed, with an error in a change of 4.1% among films, against a bar of 3.5% and 19% for predicting no change", "least_change_taken_as_resolved": "7%"}, "dielectric constant κ": {"bar": "missed, with an error in a change of 37% (45% among films), against a bar of 15% and 90% for predicting no change", "least_change_taken_as_resolved": "57%"}, "Tauc gap": {"bar": "missed, with an error in a change of 23%, against a bar of 9% and 39% for predicting no change", "least_change_taken_as_resolved": "26%"}, "mean bond length": {"bar": "missed, with an error in a change of 2.7% among films, against a bar of 2% and 22% for predicting no change", "least_change_taken_as_resolved": "4%"}, "mean coordination number": {"bar": "missed, with an error in a change of 13% (15% among films), against a bar of 10% and 69% for predicting no change", "least_change_taken_as_resolved": "17%"}}}, "atoms_in_the_cell": {"Hf": 29, "O": 66, "Si": 4}, "density_g_per_cm3": 8.955, "youngs_modulus_gpa": 152.741, "mean_coordination": 6.152, "mean_bond_length_angstrom": 2.068, "formation_energy_ev_per_atom": -3.636, "static_dielectric_constant": 17.559, "refractive_index": 2.065, "tauc_gap_ev": 5.547, "bulk_modulus_gpa": 130.69, "shear_modulus_gpa": 58.512, "electronic_dielectric_constant": 4.148, "hse06_gap_between_levels_at_gamma_ev": 5.164, "failures": [], "structure_from_the_learned_potential": {"cubic_cell_side_angstrom": 10.621, "positions_angstrom": {"Hf": [[7.107, 8.82, 8.427], [0.135, 5.901, 1.693], [4.519, 6.785, 6.404], [5.266, 6.359, 9.514], [2.69, 4.727, 4.559], [8.305, 2.218, 6.752], [7.571, 7.695, 4.171], [10.58, 6.941, 5.295], [5.115, 2.039, 1.634], [7.486, 0.25, 3.525], [4.972, 10.306, 5.664], [1.798, 1.059, 7.406], [4.919, 0.57, 8.784], [8.548, 6.327, 10.056], [6.834, 3.12, 9.486], [6.177, 8.968, 1.077], [2.654, 8.689, 3.959], [9.69, 1.794, 1.63], [9.589, 0.519, 9.167], [2.171, 1.225, 3.367], [7.702, 4.121, 2.529], [7.503, 5.409, 6.653], [3.707, 3.629, 7.708], [2.402, 1.105, 0.104], [10.242, 10.559, 5.131], [10.202, 9.127, 1.864], [2.897, 4.81, 0.919], [1.534, 6.076, 8.466], [2.662, 8.378, 0.128]], "O": [[5.499, 5.277, 7.546], [8.968, 9.434, 8.508], [10.408, 7.339, 3.052], [3.183, 1.92, 8.931], [9.437, 3.533, 5.831], [8.356, 0.785, 5.337], [0.378, 1.984, 4.369], [9.491, 0.128, 3.048], [1.671, 6.405, 0.222], [10.192, 5.291, 9.434], [1.456, 3.906, 8.852], [2.897, 8.118, 2.156], [10.108, 1.238, 7.179], [5.479, 1.767, 10.344], [6.108, 0.245, 2.0], [2.279, 2.745, 6.55], [1.984, 5.354, 2.67], [2.898, 5.472, 6.863], [1.14, 9.583, 0.691], [9.795, 3.991, 3.083], [4.664, 5.515, 1.619], [4.667, 7.822, 0.204], [5.275, 7.77, 8.047], [3.512, 10.195, 10.034], [0.713, 4.797, 4.953], [3.413, 2.917, 0.779], [3.431, 0.002, 4.333], [9.802, 2.631, 10.203], [7.947, 6.815, 8.077], [5.695, 3.387, 3.194], [6.788, 5.164, 9.999], [4.12, 8.5, 5.486], [5.782, 1.381, 4.738], [5.479, 2.562, 7.988], [8.112, 2.142, 2.928], [9.272, 0.169, 0.566], [7.885, 1.526, 8.699], [1.009, 9.85, 3.526], [6.987, 3.593, 5.492], [7.919, 8.886, 2.391], [6.203, 10.305, 7.331], [8.703, 6.131, 5.101], [5.567, 7.884, 2.8], [0.973, 0.718, 9.27], [3.702, 0.247, 7.131], [4.304, 6.015, 4.244], [7.151, 7.756, 10.352], [3.739, 5.043, 9.529], [2.586, 7.67, 8.825], [6.652, 9.435, 4.71], [0.836, 4.055, 0.783], [7.005, 3.147, 0.945], [8.816, 5.225, 1.191], [1.262, 10.228, 6.138], [6.393, 6.902, 5.662], [9.846, 7.498, 0.557], [6.814, 5.862, 3.173], [4.394, 3.682, 5.595], [9.381, 8.684, 5.089], [3.489, 0.745, 1.862], [2.884, 3.015, 3.587], [0.236, 6.77, 7.21], [7.992, 3.941, 7.967], [1.001, 1.493, 1.666], [1.907, 7.108, 4.895], [6.231, 9.957, 9.874]], "Si": [[5.222, 6.301, 2.912], [5.633, 3.016, 4.806], [10.39, 3.516, 4.563], [0.225, 3.862, 9.903]]}}, "structure_relaxed_by_dft": {"cubic_cell_side_angstrom": 10.556, "positions_angstrom": {"Hf": [[7.013, 8.807, 8.364], [0.344, 6.069, 1.636], [4.462, 6.753, 6.351], [5.484, 6.291, 9.385], [2.617, 4.708, 4.482], [8.173, 2.148, 6.779], [7.464, 7.636, 4.091], [10.457, 6.924, 5.193], [4.867, 1.878, 1.857], [7.318, 0.248, 3.424], [4.934, 10.254, 5.626], [1.861, 0.886, 7.254], [4.904, 0.662, 8.843], [8.582, 6.317, 10.114], [6.957, 3.091, 9.546], [6.026, 8.856, 1.066], [2.549, 8.675, 3.965], [9.468, 1.798, 1.471], [9.674, 0.32, 9.005], [2.016, 1.244, 3.391], [7.649, 4.087, 2.308], [7.468, 5.331, 6.572], [3.67, 3.62, 7.742], [2.161, 1.043, 0.112], [10.076, 10.511, 5.104], [10.129, 9.205, 1.84], [2.925, 4.719, 0.752], [1.472, 6.175, 8.352], [2.679, 8.391, 0.06]], "O": [[5.469, 5.243, 7.469], [8.924, 9.218, 8.339], [10.434, 7.437, 3.025], [3.102, 1.877, 8.917], [9.362, 3.553, 5.997], [8.193, 0.907, 5.194], [0.381, 1.952, 4.551], [9.33, 0.299, 3.001], [1.751, 6.408, 0.104], [10.07, 5.129, 9.321], [1.745, 4.134, 9.018], [2.831, 8.138, 2.14], [9.985, 1.07, 7.035], [5.625, 1.935, 0.029], [5.741, 0.021, 2.084], [2.206, 2.73, 6.614], [2.076, 5.362, 2.586], [2.839, 5.479, 6.877], [1.18, 9.65, 0.707], [9.347, 3.475, 3.216], [4.619, 5.41, 1.59], [4.609, 7.679, 0.111], [5.219, 7.781, 7.953], [3.589, 10.198, 10.131], [0.57, 4.756, 4.695], [3.288, 2.8, 0.784], [3.304, 0.055, 4.408], [10.488, 2.273, 9.889], [7.677, 6.649, 8.169], [5.59, 3.477, 3.126], [6.844, 5.043, 10.286], [4.085, 8.454, 5.39], [5.595, 1.401, 4.558], [5.466, 2.523, 8.057], [7.423, 1.995, 2.382], [9.226, 0.087, 0.461], [7.998, 1.496, 8.743], [0.899, 9.86, 3.48], [6.895, 3.523, 5.483], [7.839, 8.878, 2.346], [6.224, 10.376, 7.292], [8.631, 6.065, 4.994], [5.526, 7.753, 2.779], [1.122, 0.19, 8.981], [3.735, 0.134, 7.198], [4.278, 5.925, 4.24], [7.103, 7.691, 10.303], [4.002, 4.96, 9.513], [2.44, 7.81, 8.66], [6.551, 9.373, 4.68], [0.732, 4.132, 0.854], [8.327, 3.188, 0.515], [8.91, 5.503, 1.45], [1.21, 9.99, 6.01], [6.356, 6.845, 5.623], [9.928, 7.587, 0.442], [6.779, 5.763, 3.125], [4.309, 3.669, 5.585], [9.217, 8.64, 5.01], [3.248, 0.666, 1.897], [2.91, 2.981, 3.533], [0.068, 6.716, 7.122], [7.852, 3.894, 7.939], [0.865, 1.569, 1.723], [1.891, 7.005, 4.868], [6.222, 9.942, 9.841]], "Si": [[5.175, 6.165, 2.889], [5.534, 3.047, 4.732], [10.189, 3.417, 4.638], [0.367, 3.829, 9.848]]}}, "run_times": ["melt and quench on the learned potential PET-MAD-S 1.6 (with VASP's single points, to correct its pressure), 6 runs (99 to 100 atoms): 6,489 to 6,688 s each on 4 vCPUs (AMD EPYC).", "r²SCAN+rVV10 relaxation in VASP, 6 runs (99 to 100 atoms): 471 to 2,889 s each on 16 vCPUs (AMD EPYC).", "r²SCAN response to a field in VASP, 4 runs (99 to 100 atoms): 1,111 to 1,826 s each on 16 vCPUs (AMD EPYC, Intel Xeon).", "r²SCAN+rVV10 force constants in VASP, 4 runs (99 to 100 atoms): 409 to 1,007 s each on 16 vCPUs (AMD EPYC).", "r²SCAN+rVV10 elastic constants in VASP, 6 runs (99 to 100 atoms): 757 to 1,547 s each on 16 vCPUs (AMD EPYC, Intel Xeon).", "HSE06 levels in VASP, 4 runs (99 to 100 atoms): 215 to 347 s each on 16 vCPUs (AMD EPYC).", "r²SCAN optical spectrum in VASP, 4 runs (99 to 100 atoms): 561 to 841 s each on 16 vCPUs (AMD EPYC)."]}